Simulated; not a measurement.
{"step": "Ir(CH2CHCHCH2)(Cp)* → Ir(Cp)* + CH2CHCHCH2*", "covered_by": "(Cp)*, 3 in the cell, or 1.6 a nm²", "abbreviations": {"Cp": "cyclopentadienyl, C5H5"}, "face": "Ir(211)", "about": "Part of a network of reactions for the thermal atomic layer deposition of Ir on itself. The slab was cut from the crystal at rev-vdW-DF2's lattice (a = 3.859 Å), and is 8.5 Å thick, with its lowest 50% of atoms held. It has (111) terraces three atoms wide, between (100) steps. In rev-vdW-DF2's tests of this slab with Cl, CO and an adatom, a finer k-mesh than the energies' moved an energy of adsorption by up to 0.008 eV (0.4%), a wider cell (where the site was the same) by 0.009 eV (0.5%), and more held layers by 0.02 eV (1.2%), where the percentages are of those energies' mean size.", "method": "Plane-wave PAW DFT in our DFT code. rev-vdW-DF2 made the structures and vibrations, from starts that learned potentials proposed, and r²SCAN+rVV10, optB88-vdW and RPBE are single points on those structures. optB88-vdW is close kin to rev-vdW-DF2, so their agreement shows little. RPBE has no dispersion, so it binds large fragments too weakly, to the slab and to each other. A star marks what is adsorbed. Energies are electronic, with no zero-point energy unless they say so. PET-MAD ran with D3 dispersion. The slab is Ir120, with its lowest 60 atoms held, in a cell of 1.82 nm² by 27.5 Å, with a dipole correction. Its k-mesh is 2×2 shifted for structures and 2×2 shifted for energies, which are extrapolated from a Gaussian smearing of 0.2 eV. Each energy had a search for lower electronic states. rev-vdW-DF2's also tested for a magnet, and the other methods have spin only where it found one. In a bond or a structure the slab's atoms are marked (s) and the layer's (l), and z is from the slab's highest atom under the layer alone. Atoms count as bonded within 1.22 times the sum of their covalent radii plus 0.1 Å, and hollows of different stacking aren't told apart. Wavenumbers are with the slab held still, so by the reduced mass the stretch of a bond to one of its atoms is too low, by up to about half where that atom is much the lighter. The layer is held still too, so the stretch of a heavy atom's bond to one of its light atoms can be several times too low. The layer's copies are spectators, and whatever the equation names is added to them. Every structure has that same count, which stay whole on the slab but are arranged anew, and its energy is taken against the layer alone, as its own search arranged it, which needn't be the lowest way. What is added can squeeze the spectators into the rest of a small cell, which can cost more than on a wide face at this coverage. Only a metal atom that is added, bare or in a complex, may bond to spectators, and not if one of its ligands is their like. Any other bond to one counts as another species, and so as another step. Whether such a layer would form, or last at a process's temperature, isn't tested here. Each reactant and product is at its lowest found, in a cell of its own with the whole layer. But Ir(CH2CHCHCH2)(Cp)* was sought by landing the free molecule, so a lower form may lie behind a barrier. A path may pass through such a form, and the values still count from the given one.", "the_layer_alone_in_rev-vdW-DF2": {"copies_by_their_bonds": {"C to 1 Ir (×5)": 3}}, "search": "The learned potential PET-MAD began 32 scans, tried tops in 64 further arrangements of the spectators, and refined the lowest. A further search put DFT's top on the clean face among the spectators. DFT tried only the lowest few paths, and a lower one may exist. Moves between sites, of the spectators too, are taken to be faster than the step.", "known_errors": ["Against 15 barriers of small molecules on Ru, Rh, Ir and NiAl, derived from measurements (three are those of functionals that match molecular beams, one of them RPBE), the mean absolute error was 0.41 eV (46% of the mean size) in rev-vdW-DF2, 0.50 (55%) in r²SCAN+rVV10, 0.35 (39%) in optB88-vdW and 0.16 (18%) in RPBE. On average rev-vdW-DF2 put the 7 from the gas 0.56 eV (77%) too low, the 5 splittings on the surface 0.29 eV (31%) too low and the 3 recombinations 0.28 eV (22%) too high. In rev-vdW-DF2, 29 differences between them of over 0.2 eV (0.87 on average) were 58% off, and 86% had the right sign. So rev-vdW-DF2 missed our pass mark (0.2 eV and 25%, with differences under 50% off and 85% right in sign). RPBE met it. Trends between faces are barely tested. No measured case had a halogen, a precursor or a large ligand, or was on Mo or a silicide.", "In all 26 whole reactions that were checked against tabulated enthalpies (of metal halides, carbonyls and RuO₄), all four methods put the way from the gaseous precursor to the film too far uphill, by a mean 1.6 to 1.9 eV a molecule (47% to 57% of the mean size). Their spread doesn't show this error, and how it's shared among the steps is unknown.", "That check is of clean faces. Among spectators only two values were checked, water's binding among O on Ru and CO's barrier to burning among O on Rh (with 0.44 of a layer, against the measured 0.5), and the mean absolute error was 0.18 eV (20% of the mean size) in rev-vdW-DF2, 0.33 (37%) in r²SCAN+rVV10, 0.18 (21%) in optB88-vdW and 0.27 (30%) in RPBE. These are too few for a pass.", "A lower arrangement may exist. A fragment that is no step's reactant has seldom had such a start.", "Of 161 random states and tops on covered faces, a search twice as long from another seed found one lower by over 0.1 eV for 29 (18%), by 1.12 eV at most, and only a higher one for 25. It found one for 1 of the 2 that had none.", "In 14 random cases with no spin in the narrower cells, VASP's r²SCAN+rVV10 gave the saddles' heights over their two ends within 0.008 eV of this program's on average (1.0% of their mean size), and 0.04 eV at worst."], "outcome": "The top is a saddle that was converged on DFT's forces, with a negative curvature along its mode. DFT relaxations from its two sides gave the structures before and after it. Those could stop at 0.05 eV/Å, so either may be a shelf and no true minimum.", "top_above_the_reactants_eV": {"covered": {"rev-vdW-DF2": 0.76, "r²SCAN+rVV10": 0.75, "optB88-vdW": 0.76, "RPBE": 0.91, "range": "0.16 eV, 20% of their mean size (0.01 eV without RPBE)"}, "clean": {"rev-vdW-DF2": 0.16, "r²SCAN+rVV10": 0.16, "optB88-vdW": 0.17, "RPBE": 0.14}}, "top_above_the_free_molecule_eV": {"covered": {"rev-vdW-DF2": -3.05, "r²SCAN+rVV10": -3.55, "optB88-vdW": -3.1, "RPBE": -0.56, "range": "2.99 eV, 117% of their mean size (0.50 eV without RPBE)", "signs": "agree"}, "clean": {"rev-vdW-DF2": -4.3, "r²SCAN+rVV10": -4.94, "optB88-vdW": -4.12, "RPBE": -1.7}}, "rise_of_the_top_from_the_clean_face_eV": {"rev-vdW-DF2": 1.25, "r²SCAN+rVV10": 1.39, "optB88-vdW": 1.03, "RPBE": 1.13, "range": "0.36 eV, 30% of their mean size (0.36 eV without RPBE)", "signs": "agree"}, "entrance": "PET-MAD pressed the molecule through the layer onto the slab and lifted it off in several ways, and DFT relaxed only the highest point of the lowest one or two, with the height of its centre held and springs that keep its bonds from stretching far, which can raise it. A point whose layer then moved by over 0.8 Å is passed over, so the easiest way in may be lower. It lay 4.6 Å from the slab, and at -0.26 eV against the free molecule in rev-vdW-DF2. So no clear barrier over the gas was seen, but the potential may hide one further in. The layer moved by up to 0.8 Å in that relaxation, so a point further in may lie higher.", "rates": {"about": "By transition-state theory, at kT/h over the highest in free energy of the top and the two sides, with no tunnelling, diffusion or count of equivalent paths. Where two fragments meet, a constant is per site, and is to be multiplied by both coverages. The adsorbate's atoms vibrate harmonically on a rigid slab, with imaginary modes and those under 50 cm⁻¹ raised to that, which understates the entropy of what is loosely bound. They leave out the layer's own vibrations and the entropy of its arrangements. The products apart have no energy here, so no rise to them is counted.", "°C": [200, 300, 400], "forward": {"rev-vdW-DF2_zero_point_change_to_the_top_eV": -0.02, "rev-vdW-DF2_prefactor_over_the_top_at_300_°C_per_s": "2.7e+12", "log10_rate_constant_per_s": {"rev-vdW-DF2": [4.5, 5.9, 6.9], "r²SCAN+rVV10": [4.6, 6.0, 7.0], "optB88-vdW": [4.5, 5.9, 6.9], "RPBE": [2.9, 4.6, 5.8], "range": [1.7, 1.4, 1.2], "range_without_RPBE": [0.1, 0.1, 0.1]}}, "from_the_gas": {"about": "Of an ideal gas that is trapped at every collision, and then either leaves or takes this step, on 15 sites a nm². It assumes a free way to where the path begins, which may be a ready hole in the layer, so the real chance may be orders of magnitude lower.", "collisions_per_site_and_s_at_10_Pa": [4600.0, 4200.0, 3800.0], "log10_chance_per_collision_if_the_way_in_is_free": {"rev-vdW-DF2": [0.0, 0.0, 0.0], "r²SCAN+rVV10": [0.0, 0.0, 0.0], "optB88-vdW": [0.0, 0.0, 0.0], "RPBE": [-0.3, -1.0, -1.6], "range": [0.3, 1.0, 1.6], "range_without_RPBE": [0.0, 0.0, 0.0]}}}, "in_rev-vdW-DF2": {"apart": {"Ir(CH2CHCHCH2)(Cp)*": "Ir to 3 Ir; C to 1 Ir (×3)"}, "along_the_path": {"before": {"eV_against_the_top_on_the_structures_mesh": -0.08, "parting_Ir1–C5_Å": 2.26, "bonded": "Ir to 3 Ir; C to 1 Ir (×3)"}, "top": {"eV_against_the_top_on_the_structures_mesh": 0.0, "parting_Ir1–C5_Å": 2.57, "bonded": "Ir to 3 Ir; C to 1 Ir (×4)"}, "after": {"eV_against_the_top_on_the_structures_mesh": -1.55, "parting_Ir1–C5_Å": 4.96, "bonded": "Ir to 5 Ir; C to 1 Ir (×4)"}}, "at_the_top": {"bonds_to_the_slab_Å": {"Ir1–Ir(s)": [2.64, 2.65, 2.69], "C2–Ir(s)": [2.12], "C5–Ir(s)": [2.45], "C7–Ir(s)": [2.19], "C9–Ir(s)": [2.13]}, "own_bonds_Å": {"C2–C5": 1.45, "C5–C7": 1.47, "C7–C9": 1.43, "Ir1–C12": 2.24, "Ir1–C14": 2.24, "C12–C14": 1.44, "Ir1–C16": 2.19, "C14–C16": 1.43, "Ir1–C18": 2.16, "C16–C18": 1.44, "Ir1–C20": 2.18, "C12–C20": 1.43, "C18–C20": 1.45}, "bader_charge_e": 0.02, "bader_charges_e": {"Ir1": 0.29, "C2": -0.11, "C5": -0.08, "C7": -0.08, "C9": -0.1, "C12": -0.09, "C14": -0.09, "C16": -0.07, "C18": -0.11, "C20": -0.08}, "work_function_eV": {"the_layer_alone": 4.24, "with_it": 3.77}, "wavenumbers_cm-1": "99i 49 62 78 95 125 142 152 160 296 306 322 349 366 421 465 518 527 531 547 732 751 781 794 799 802 818 823 831 860 882 885 917 954 974 994 1007 1021 1036 1037 1096 1148 1182 1233 1322 1324 1330 1351 1383 1396 1424 1447 2943 2990 3023 3029 3059 3081 3119 3125 3136 3149 3179", "to_the_nearest_spectators_Å": ["H11–H(l) 1.95", "H17–H(l) 2.08", "C18–H(l) 2.50"], "structure_Å": "Ir1 0.00 0.00 1.51; C2 3.29 0.79 1.63; H3 4.32 0.54 1.35; H4 3.20 1.79 2.06; C5 2.46 -0.24 2.23; H6 1.98 0.05 3.16; C7 2.78 -1.67 2.07; H8 2.19 -2.36 2.68; C9 4.06 -2.09 1.59; H10 4.84 -1.35 1.40; H11 4.46 -3.06 1.88; C12 -0.42 0.53 3.65; H13 0.19 1.20 4.26; C14 -0.27 -0.90 3.55; H15 0.49 -1.50 4.05; C16 -1.26 -1.40 2.64; H17 -1.37 -2.42 2.31; C18 -2.04 -0.28 2.19; H19 -2.86 -0.34 1.46; C20 -1.50 0.92 2.80; H21 -1.85 1.93 2.65; Ir(s) -0.42 1.33 -0.79; Ir(s) 0.14 -1.32 -0.77; Ir(s) 2.06 0.51 -0.07; Ir(s) 2.70 -2.21 -0.04; H(l) 4.04 -4.83 2.58; H(l) -3.21 -3.35 2.61; H(l) -4.03 1.21 2.42"}}, "run_times": ["a search for a fragment's layers with the learned potential PET-MAD (220 atoms): 7,544 s on 16 vCPUs (AMD EPYC).", "anneals by molecular dynamics, and relaxations with a learned potential, and not DFT (150 atoms): 92 s on one shared H100.", "relaxations with a learned potential, and not DFT (150 atoms): 2 s on one shared H100.", "rev-vdW-DF2 relaxation of a slab in our DFT code, 4 runs (150 atoms): 554 to 1,380 s each on 16 vCPUs (AMD EPYC).", "rev-vdW-DF2 single point on a slab in our DFT code, with a search for lower electronic states, 3 runs (150 to 171 atoms): 99 to 565 s each on 16 vCPUs (AMD EPYC).", "a search for a fragment's poses with the learned potential PET-MAD (141 atoms): 1,799 s on 16 vCPUs (AMD EPYC).", "a search for a step's saddles with the learned potential PET-MAD, 3 runs (141 to 171 atoms): 2,549 to 4,341 s each on 16 vCPUs (Intel Xeon).", "a search for a fragment's poses among spectators with the learned potential PET-MAD (171 atoms): 3,075 s on 16 vCPUs (Intel Xeon).", "rev-vdW-DF2 search for a saddle and its ends in our DFT code, with the learned potential PET-MAD choosing the steps, 2 runs (171 atoms): 1,964 to 4,615 s each on 16 vCPUs (AMD EPYC, Intel Xeon).", "r²SCAN+rVV10 single point on a slab in our DFT code, with a search for lower electronic states, 2 runs (150 to 171 atoms): 309 to 321 s each on 16 vCPUs (AMD EPYC).", "optB88-vdW single point on a slab in our DFT code, with a search for lower electronic states, 2 runs (150 to 171 atoms): 172 to 197 s each on 16 vCPUs (AMD EPYC, Intel Xeon).", "RPBE single point on a slab in our DFT code, with a search for lower electronic states, 2 runs (150 to 171 atoms): 116 to 123 s each on 16 vCPUs (AMD EPYC, Intel Xeon).", "rev-vdW-DF2 force constants of an adsorbate by finite differences in our DFT code, 4 runs (171 atoms): 1,475 to 2,236 s each on 16 vCPUs (AMD EPYC, Intel Xeon)."]}